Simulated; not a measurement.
{"formula": "Pb2V2O5(SeO3)2", "space_group": "P-1", "property": "relaxed structure and ground state", "method": {"name": "MS2", "program": "VASP 6.6.1", "in_general": "The crystal is relaxed with density functional theory in VASP, a plane-wave PAW code, using MS2, a meta-GGA functional, with spin. DFT starts from a learned potential's guess (PET-MAD or PET-OMat) where that lies near the starting structure, and from the starting structure too where the guess goes far. A few collinear magnetic orders are tried wherever a moment survives, and the relaxation keeps the starting symmetry unless such an order lowers it. All this is at 0 K, for perfectly ordered crystals, without zero-point energy, spin–orbit coupling, a Hubbard U or long-range dispersion forces. VASP gives the energies, forces and stresses, and our own optimiser moves the atoms and the cell, with the stress corrected for the finite cutoff. In our tests, runs on one structure settled in states up to 0.17 eV per atom apart, and volumes were up to 8% too small.", "caveats": ["Spin–orbit coupling, which is left out, may narrow this gap. In our tests on 186 insulators with lead, pooled over methods from PBE and r²SCAN to hybrids and G₀W₀, it took 0.3 eV off the gap in the median, and up to 1.4."]}, "structure": {"cell": {"a": 6.838, "b": 7.176, "c": 9.844, "alpha": 96.69, "beta": 93.39, "gamma": 95.56}, "sites": [["Pb", "2i", 0.1294, 0.4509, 0.2532], ["Pb", "2i", 0.1734, 0.1454, 0.8957], ["V", "2i", 0.3341, 0.9441, 0.2468], ["V", "2i", 0.3429, 0.8388, 0.5504], ["Se", "2i", 0.3348, 0.6614, 0.9516], ["Se", "2i", 0.3397, 0.4047, 0.5985], ["O", "2i", 0.1171, 0.7519, 0.9227], ["O", "2i", 0.1227, 0.7288, 0.5321], ["O", "2i", 0.1345, 0.7823, 0.2257], ["O", "2i", 0.2275, 0.399, 0.7465], ["O", "2i", 0.2559, 0.1223, 0.1756], ["O", "2i", 0.2666, 0.4703, 0.0364], ["O", "2i", 0.3331, 0.0245, 0.4334], ["O", "2i", 0.3671, 0.9737, 0.7089], ["O", "2i", 0.4482, 0.7023, 0.3703], ["O", "2i", 0.4532, 0.8203, 0.0891], ["O", "2i", 0.4667, 0.6312, 0.6249]], "relaxed_in": "MS2", "starting_structure": "a measured one from the Crystallography Open Database", "before_relaxation": {"space_group": "P-1", "cell": {"a": 6.832, "b": 7.181, "c": 9.857, "alpha": 96.03, "beta": 93.66, "gamma": 95.45}, "sites": [["Pb", "2i", 0.1366, 0.4492, 0.2531], ["Pb", "2i", 0.1778, 0.1435, 0.8967], ["V", "2i", 0.3343, 0.9421, 0.2479], ["V", "2i", 0.3427, 0.8411, 0.5517], ["Se", "2i", 0.3335, 0.6621, 0.953], ["Se", "2i", 0.3416, 0.403, 0.6021], ["O", "2i", 0.1173, 0.7511, 0.9223], ["O", "2i", 0.1202, 0.7345, 0.5298], ["O", "2i", 0.1332, 0.785, 0.2276], ["O", "2i", 0.2287, 0.3922, 0.7468], ["O", "2i", 0.2608, 0.1207, 0.175], ["O", "2i", 0.2685, 0.4733, 0.0389], ["O", "2i", 0.3345, 0.0283, 0.4327], ["O", "2i", 0.3615, 0.972, 0.7088], ["O", "2i", 0.4472, 0.7025, 0.3676], ["O", "2i", 0.451, 0.8193, 0.0872], ["O", "2i", 0.4632, 0.6279, 0.6275]]}}, "values": {"volume_Å3_per_atom": 14.01, "density_g_per_cm3": 5.93, "formation_energy_eV_per_atom": -1.59, "band_gap_eV": 2.6, "least_direct_gap_eV": 2.68, "magnetic_order": "none"}, "measured": ["Measured at an unlisted temperature: a = 6.832 Å, b = 7.181 Å, c = 9.857 Å, α = 96.03°, β = 93.66° and γ = 95.45° (Li et al., Inorganic Chemistry, 2010; COD 4315913). The relaxed volume is 0.2% smaller. In the measured cell, the relaxed fractional coordinates put every atom within 0.06 Å of its measured place."], "notes_on_the_results": {"notes": ["Relaxed Pb₂V₂O₅(SeO₃)₂: space group P-1, 34 atoms in the primitive cell, 14.01 Å³ per atom, 5.93 g/cm³", "Neighbours: Pb1 has 6 O at 2.40 to 2.79 Å [2 more O at 3.08 to 3.12 Å]. Pb2 has 8 O at 2.48 to 2.86 Å [1 more O at 3.34 Å]. V1 has 6 O (5 at 1.65 to 2.08 and 1 at 2.40 Å) [VO₆ octahedron, uneven bonds, angles 72 to 103°]. V2 has 6 O at 1.62 to 2.32 Å [VO₆ octahedron, uneven bonds, angles 76 to 107°]. Se1 and Se2 have 3 O at 1.69 to 1.77 Å [SeO₃ trigonal pyramid]. O1 has 1 Se at 1.70 Å and 3 Pb (1 at 2.56, 1 at 2.84 and 1 at 2.86 Å). O2 has 1 V at 1.62 Å. O3 has 1 V at 1.69 Å and 2 Pb at 2.42 and 2.49 Å. O4 and O6 have 1 Se at 1.69 to 1.73 Å and 2 Pb at 2.40 to 2.76 Å. O5 has 1 V at 1.65 Å and 2 Pb at 2.63 and 2.81 Å. O7 has 3 V (2 at 1.86 and 1 at 2.32 Å, the nearest two 116° apart). O8 has 2 V at 1.73 and 2.08 Å (107° apart) and 1 Pb at 2.59 Å. O9 has 1 Se at 1.73 Å, 2 V at 2.12 and 2.40 Å and 1 Pb at 2.79 Å. O10 has 1 Se at 1.77 Å, 1 V at 1.96 Å (Se–O–V 128°) and 1 Pb at 2.54 Å. O11 has 1 Se at 1.75 Å and 1 V at 1.97 Å (Se–O–V 118°). The shortest V–V distance is 3.06 Å, Pb–V 3.63 Å and Pb–Pb 3.85 Å.", "Formation energy: −1.590 eV per atom, from fcc Pb (space group Fm-3m), bcc V (space group Im-3m), trigonal Se (space group P3_121) and O₂ molecules.", "Magnetism: no moments survive from a start with parallel spins.", "Band gap (MS2): 2.60 eV, indirect, from a point near k = (0.27, 0.09, −0.45) to a point near k = (−0.4, 0.4, 0.33). The least direct gap is 2.68 eV, at a point near k = (−0.53, 0.32, 0.41). Spin–orbit coupling, which is left out, may narrow this gap. In our tests on 186 insulators with lead, pooled over methods from PBE and r²SCAN to hybrids and G₀W₀, it took 0.3 eV off the gap in the median, and up to 1.4. Here k is in the reciprocal axes of the conventional cell."]}, "run_times": {"this_calculation": ["The learned potential PET-OMat, first guess at the structure, which DFT may not use (34 atoms): 12 s on 4 vCPUs (AMD EPYC).", "VASP, MS2 single point, 2 runs (34 atoms): 14 min (12 k-points, spin-polarised, light settings) and 18 min (60 k-points) on 16 vCPUs.", "The learned potential PET-OMat, finite-difference Hessian to precondition DFT's relaxation (34 atoms): 18 s on 4 vCPUs (AMD EPYC).", "VASP, MS2 relaxation (34 atoms, 12 k-points, 5 steps): 23 min on 16 vCPUs (Intel Xeon).", "VASP, MS2 single point with band energies (34 atoms, 24 k-points, bands at 198 k-points): 1.7 h on 16 vCPUs (Intel Xeon).", "Together these used 41 vCPU-hours."]}}